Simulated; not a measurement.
{"material": "amorphous Al₀.₇La₀.₃O₁.₅ on 4H-SiC", "family": "amorphous insulators on GaN and silicon carbide", "design": {"channel": "4H-SiC", "host": "Al", "guest": "La", "share": 0.3, "nitrogen": 0}, "what": "one periodic stack of amorphous Al₀.₇La₀.₃O₁.₅ and 4H-SiC(0001), with two interfaces", "formula": "Al28La12C120H24O72Si120", "method": "Quenched from the melt with the learned potential PET-MAD, and partly relaxed in r²SCAN with the channel's inner planes held. The barriers use this stack's line-up, HSE06 edges for the channel, and dielectric-dependent PBE0 edges for the vibrating glass. The channel is two mirrored halves, whose backs are capped with hydrogen and face each other across a gap.", "check_against_measurements": {"summary": "Barriers for holes were compared with 18 photoemission values from three groups, mostly of simple oxides on GaN. A change of insulator within one group's values was 0.63 eV off, against 1.03 eV for predicting no change, but among the metal oxides alone it was hardly better than predicting no change. Barriers for electrons failed the same check (1.6 eV off, no better than no change), and oxynitrides, the interface's own dipole and the other properties are unchecked.", "properties": {"barrier for holes": {"bar": "missed, with an error in a change of 0.63 eV, where 0.5 was allowed and predicting no change gives 1.03", "least_change_taken_as_resolved": "0.65 eV"}}, "failed": {"barrier for electrons": "an error in a change of 1.63 eV, against a bar of 0.50 and 1.60 for predicting no change"}}, "known_limit": "Against 12 measured cases on GaN and SiC, ten of this method's conduction edges were within about 0.8 eV, as often high as low. MgO's was about 3 eV too low, and that of an oxide of Al and Ti 1.5 eV too high. So a change in the barrier for electrons between insulators was no better than predicting none.", "caveats": ["By our own rule, a cell is partly crystallised if its cations' strongest Bragg peak is over half a perfect crystal's. Glassy ones have 0.15 to 0.4 of it, and some lie between.", "The hybrid's gaps of these glasses can miss those of real films by about 2 eV either way. Silica's is 9.9 eV against a measured 8.9 (Afanas'ev and Stesmans, 2000), and MgO's barriers on GaN are 2.3 eV for holes and 0.1 for electrons, against a measured 1.2 and 2.8 (Supardan and colleagues, 2019)."], "against_photoemission": "This very pair wasn't compared. In the check's Al₂O₃ on 4H-SiC, the insulator's conduction edge over the channel's valence edge is 0.82 eV below one group's measured value, and the barrier for holes is 0.71 eV above one group's measured value. This design may miss by another amount.", "quench_ps": 13.8, "partly_crystallised": false, "strongest_bragg_peak_of_the_cations": 0.256, "barriers_ev": {"electrons": 0.901, "holes": 2.447}, "r2scan_gap_at_one_k_point_ev": 1.437, "largest_force_left_ev_angstrom": 0.062, "structure_from_learned_potential": {"lattice_angstrom": [[9.228, 5.328, 0.0], [-9.228, 5.328, 0.0], [0.0, 0.0, 45.104]], "sites_fractional": [["Si", 0.0019, 0.5079, 0.6068], ["Si", 0.1617, 0.8319, 0.6071], ["Si", 0.9994, 0.0011, 0.6098], ["Si", 0.1705, 0.3437, 0.6109], ["Si", 0.3302, 0.6729, 0.6096], ["Si", 0.3344, 0.17, 0.6001], ["Si", 0.5004, 0.5076, 0.6074], ["Si", 0.669, 0.8335, 0.608], ["Si", 0.5008, 0.0017, 0.6076], ["Si", 0.6719, 0.3357, 0.6066], ["Si", 0.8323, 0.668, 0.6057], ["Si", 0.8336, 0.1692, 0.6077], ["C", 0.1676, 0.6707, 0.5925], ["C", 0.3323, 0.0011, 0.5937], ["C", 0.1667, 0.1716, 0.5956], ["C", 0.3329, 0.5055, 0.5946], ["C", 0.5012, 0.8352, 0.5947], ["C", 0.5027, 0.3375, 0.5945], ["C", 0.6671, 0.669, 0.5923], ["C", 0.8352, 0.0028, 0.5945], ["C", 0.6665, 0.1677, 0.5932], ["C", 0.8334, 0.5021, 0.5923], ["C", 0.9989, 0.837, 0.5935], ["C", 0.0018, 0.3371, 0.595], ["Si", 0.1668, 0.667, 0.5515], ["Si", 0.333, 0.9994, 0.5511], ["Si", 0.1657, 0.1675, 0.5518], ["Si", 0.3327, 0.5016, 0.5525], ["Si", 0.5002, 0.8331, 0.5524], ["Si", 0.5011, 0.3347, 0.5512], ["Si", 0.6665, 0.6675, 0.5513], ["Si", 0.8334, 1.0, 0.5523], ["Si", 0.6671, 0.1666, 0.5516], ["Si", 0.8337, 0.5003, 0.5511], ["Si", 0.9992, 0.8338, 0.5518], ["Si", 0.0008, 0.3343, 0.5525], ["C", 0.1667, 0.5, 0.5379], ["C", 0.3333, 0.8333, 0.5379], ["C", 0.1667, 1.0, 0.5379], ["C", 0.3333, 0.3333, 0.5379], ["C", 0.5, 0.6667, 0.5379], ["C", 0.5, 0.1667, 0.5379], ["C", 0.6667, 0.5, 0.5379], ["C", 0.8333, 0.8333, 0.5379], ["C", 0.6667, 1.0, 0.5379], ["C", 0.8333, 0.3333, 0.5379], ["C", 0.0, 0.6667, 0.5379], ["C", 0.0, 0.1667, 0.5379], ["Si", 0.1667, 0.5, 0.4959], ["Si", 0.3333, 0.8333, 0.4959], ["Si", 0.1667, 1.0, 0.4959], ["Si", 0.3333, 0.3333, 0.4959], ["Si", 0.5, 0.6667, 0.4959], ["Si", 0.5, 0.1667, 0.4959], ["Si", 0.6667, 0.5, 0.4959], ["Si", 0.8333, 0.8333, 0.4959], ["Si", 0.6667, 1.0, 0.4959], ["Si", 0.8333, 0.3333, 0.4959], ["Si", 0.0, 0.6667, 0.4959], ["Si", 0.0, 0.1667, 0.4959], ["C", 0.1667, 0.6667, 0.482], ["C", 0.3333, 0.0, 0.482], ["C", 0.1667, 0.1667, 0.482], ["C", 0.3333, 0.5, 0.482], ["C", 0.5, 0.8333, 0.482], ["C", 0.5, 0.3333, 0.482], ["C", 0.6667, 0.6667, 0.482], ["C", 0.8333, 0.0, 0.482], ["C", 0.6667, 0.1667, 0.482], ["C", 0.8333, 0.5, 0.482], ["C", 0.0, 0.8333, 0.482], ["C", 0.0, 0.3333, 0.482], ["Si", 0.1667, 0.6667, 0.4401], ["Si", 0.3333, 0.0, 0.4401], ["Si", 0.1667, 0.1667, 0.4401], ["Si", 0.3333, 0.5, 0.4401], ["Si", 0.5, 0.8333, 0.4401], ["Si", 0.5, 0.3333, 0.4401], ["Si", 0.6667, 0.6667, 0.4401], ["Si", 0.8333, 0.0, 0.4401], ["Si", 0.6667, 0.1667, 0.4401], ["Si", 0.8333, 0.5, 0.4401], ["Si", 0.0, 0.8333, 0.4401], ["Si", 0.0, 0.3333, 0.4401], ["C", 1.0, 0.5, 0.4263], ["C", 0.1667, 0.8333, 0.4263], ["C", 0.0, 0.0, 0.4263], ["C", 0.1667, 0.3333, 0.4263], ["C", 0.3333, 0.6667, 0.4263], ["C", 0.3333, 0.1667, 0.4263], ["C", 0.5, 0.5, 0.4263], ["C", 0.6667, 0.8333, 0.4263], ["C", 0.5, 1.0, 0.4263], ["C", 0.6667, 0.3333, 0.4263], ["C", 0.8333, 0.6667, 0.4263], ["C", 0.8333, 0.1667, 0.4263], ["Si", 1.0, 0.5, 0.3843], ["Si", 0.1667, 0.8333, 0.3843], ["Si", 0.0, 0.0, 0.3843], ["Si", 0.1667, 0.3333, 0.3843], ["Si", 0.3333, 0.6667, 0.3843], ["Si", 0.3333, 0.1667, 0.3843], ["Si", 0.5, 0.5, 0.3843], ["Si", 0.6667, 0.8333, 0.3843], ["Si", 0.5, 1.0, 0.3843], ["Si", 0.6667, 0.3333, 0.3843], ["Si", 0.8333, 0.6667, 0.3843], ["Si", 0.8333, 0.1667, 0.3843], ["C", 0.1667, 0.6667, 0.3703], ["C", 0.3333, 0.0, 0.3703], ["C", 0.1667, 0.1667, 0.3703], ["C", 0.3333, 0.5, 0.3703], ["C", 0.5, 0.8333, 0.3703], ["C", 0.5, 0.3333, 0.3703], ["C", 0.6667, 0.6667, 0.3703], ["C", 0.8333, 0.0, 0.3703], ["C", 0.6667, 0.1667, 0.3703], ["C", 0.8333, 0.5, 0.3703], ["C", 0.0, 0.8333, 0.3703], ["C", 0.0, 0.3333, 0.3703], ["H", 0.1667, 0.6667, 0.3466], ["H", 0.3333, 0.0, 0.3466], ["H", 0.1667, 0.1667, 0.3466], ["H", 0.3333, 0.5, 0.3466], ["H", 0.5, 0.8333, 0.3466], ["H", 0.5, 0.3333, 0.3466], ["H", 0.6667, 0.6667, 0.3466], ["H", 0.8333, 0.0, 0.3466], ["H", 0.6667, 0.1667, 0.3466], ["H", 0.8333, 0.5, 0.3466], ["H", 0.0, 0.8333, 0.3466], ["H", 0.0, 0.3333, 0.3466], ["Si", 0.9984, 0.4995, 0.9984], ["Si", 0.1692, 0.8355, 0.9984], ["Si", 0.0025, 0.001, 0.0001], ["Si", 0.1706, 0.3345, 0.0007], ["Si", 0.3329, 0.6719, 0.9992], ["Si", 0.3388, 0.1706, 0.0016], ["Si", 0.5023, 0.5041, 0.9982], ["Si", 0.6658, 0.834, 0.9986], ["Si", 0.5036, 1.0, 0.0023], ["Si", 0.6638, 0.3305, 0.0001], ["Si", 0.8353, 0.6751, 0.0002], ["Si", 0.8337, 0.1653, 0.0011], ["C", 0.1646, 0.6668, 0.013], ["C", 0.3363, 0.0019, 0.0138], ["C", 0.1703, 0.1681, 0.0146], ["C", 0.335, 0.5041, 0.0129], ["C", 0.501, 0.8331, 0.0146], ["C", 0.5021, 0.3373, 0.014], ["C", 0.6661, 0.6695, 0.0135], ["C", 0.8337, 0.9986, 0.0136], ["C", 0.6687, 0.168, 0.0147], ["C", 0.8317, 0.5007, 0.0125], ["C", 0.005, 0.8367, 0.0139], ["C", 0.0013, 0.3337, 0.0132], ["Si", 0.1659, 0.6665, 0.0552], ["Si", 0.3333, 0.9999, 0.056], ["Si", 0.1673, 0.1668, 0.0562], ["Si", 0.3339, 0.5012, 0.0553], ["Si", 0.5002, 0.8327, 0.0561], ["Si", 0.5005, 0.3346, 0.0559], ["Si", 0.6662, 0.6673, 0.0554], ["Si", 0.833, 0.9991, 0.0557], ["Si", 0.6671, 0.167, 0.0564], ["Si", 0.8331, 0.5003, 0.0552], ["Si", 0.0012, 0.8338, 0.0557], ["Si", 0.0004, 0.3337, 0.0556], ["C", 0.1667, 0.5, 0.0697], ["C", 0.3333, 0.8333, 0.0697], ["C", 0.1667, 1.0, 0.0697], ["C", 0.3333, 0.3333, 0.0697], ["C", 0.5, 0.6667, 0.0697], ["C", 0.5, 0.1667, 0.0697], ["C", 0.6667, 0.5, 0.0697], ["C", 0.8333, 0.8333, 0.0697], ["C", 0.6667, 1.0, 0.0697], ["C", 0.8333, 0.3333, 0.0697], ["C", 0.0, 0.6667, 0.0697], ["C", 0.0, 0.1667, 0.0697], ["Si", 0.1667, 0.5, 0.1116], ["Si", 0.3333, 0.8333, 0.1116], ["Si", 0.1667, 1.0, 0.1116], ["Si", 0.3333, 0.3333, 0.1116], ["Si", 0.5, 0.6667, 0.1116], ["Si", 0.5, 0.1667, 0.1116], ["Si", 0.6667, 0.5, 0.1116], ["Si", 0.8333, 0.8333, 0.1116], ["Si", 0.6667, 1.0, 0.1116], ["Si", 0.8333, 0.3333, 0.1116], ["Si", 0.0, 0.6667, 0.1116], ["Si", 0.0, 0.1667, 0.1116], ["C", 0.1667, 0.6667, 0.1256], ["C", 0.3333, 0.0, 0.1256], ["C", 0.1667, 0.1667, 0.1256], ["C", 0.3333, 0.5, 0.1256], ["C", 0.5, 0.8333, 0.1256], ["C", 0.5, 0.3333, 0.1256], ["C", 0.6667, 0.6667, 0.1256], ["C", 0.8333, 0.0, 0.1256], ["C", 0.6667, 0.1667, 0.1256], ["C", 0.8333, 0.5, 0.1256], ["C", 0.0, 0.8333, 0.1256], ["C", 0.0, 0.3333, 0.1256], ["Si", 0.1667, 0.6667, 0.1675], ["Si", 0.3333, 0.0, 0.1675], ["Si", 0.1667, 0.1667, 0.1675], ["Si", 0.3333, 0.5, 0.1675], ["Si", 0.5, 0.8333, 0.1675], ["Si", 0.5, 0.3333, 0.1675], ["Si", 0.6667, 0.6667, 0.1675], ["Si", 0.8333, 0.0, 0.1675], ["Si", 0.6667, 0.1667, 0.1675], ["Si", 0.8333, 0.5, 0.1675], ["Si", 0.0, 0.8333, 0.1675], ["Si", 0.0, 0.3333, 0.1675], ["C", 1.0, 0.5, 0.1813], ["C", 0.1667, 0.8333, 0.1813], ["C", 0.0, 0.0, 0.1813], ["C", 0.1667, 0.3333, 0.1813], ["C", 0.3333, 0.6667, 0.1813], ["C", 0.3333, 0.1667, 0.1813], ["C", 0.5, 0.5, 0.1813], ["C", 0.6667, 0.8333, 0.1813], ["C", 0.5, 1.0, 0.1813], ["C", 0.6667, 0.3333, 0.1813], ["C", 0.8333, 0.6667, 0.1813], ["C", 0.8333, 0.1667, 0.1813], ["Si", 1.0, 0.5, 0.2233], ["Si", 0.1667, 0.8333, 0.2233], ["Si", 0.0, 0.0, 0.2233], ["Si", 0.1667, 0.3333, 0.2233], ["Si", 0.3333, 0.6667, 0.2233], ["Si", 0.3333, 0.1667, 0.2233], ["Si", 0.5, 0.5, 0.2233], ["Si", 0.6667, 0.8333, 0.2233], ["Si", 0.5, 1.0, 0.2233], ["Si", 0.6667, 0.3333, 0.2233], ["Si", 0.8333, 0.6667, 0.2233], ["Si", 0.8333, 0.1667, 0.2233], ["C", 0.1667, 0.6667, 0.2373], ["C", 0.3333, 0.0, 0.2373], ["C", 0.1667, 0.1667, 0.2373], ["C", 0.3333, 0.5, 0.2373], ["C", 0.5, 0.8333, 0.2373], ["C", 0.5, 0.3333, 0.2373], ["C", 0.6667, 0.6667, 0.2373], ["C", 0.8333, 0.0, 0.2373], ["C", 0.6667, 0.1667, 0.2373], ["C", 0.8333, 0.5, 0.2373], ["C", 0.0, 0.8333, 0.2373], ["C", 0.0, 0.3333, 0.2373], ["H", 0.1667, 0.6667, 0.261], ["H", 0.3333, 0.0, 0.261], ["H", 0.1667, 0.1667, 0.261], ["H", 0.3333, 0.5, 0.261], ["H", 0.5, 0.8333, 0.261], ["H", 0.5, 0.3333, 0.261], ["H", 0.6667, 0.6667, 0.261], ["H", 0.8333, 0.0, 0.261], ["H", 0.6667, 0.1667, 0.261], ["H", 0.8333, 0.5, 0.261], ["H", 0.0, 0.8333, 0.261], ["H", 0.0, 0.3333, 0.261], ["O", 0.8655, 0.2672, 0.8159], ["O", 0.5343, 0.9181, 0.8568], ["Al", 0.0565, 0.1269, 0.734], ["Al", 0.1607, 0.6842, 0.6671], ["O", 0.8588, 0.9973, 0.812], ["Al", 0.0946, 0.1109, 0.8789], ["O", 0.1747, 0.3185, 0.9643], ["La", 0.8347, 0.0107, 0.683], ["O", 0.2085, 0.4892, 0.7991], ["O", 0.0815, 0.5168, 0.8512], ["O", 0.4622, 0.6393, 0.7514], ["Al", 0.7204, 0.2214, 0.6675], ["O", 0.6847, 0.4746, 0.7923], ["O", 0.8185, 0.6532, 0.6421], ["O", 0.5774, 0.6304, 0.8142], ["O", 0.9847, 0.4845, 0.9621], ["O", 0.2868, 0.8542, 0.6899], ["O", 0.6823, 0.5128, 0.6858], ["O", 0.0628, 0.2546, 0.8664], ["Al", 0.7671, 0.3728, 0.8096], ["O", 0.144, 0.1791, 0.7683], ["O", 0.4018, 0.8161, 0.9108], ["O", 0.1921, 0.8476, 0.9624], ["O", 0.0006, 0.5346, 0.6423], ["O", 0.6814, 0.0525, 0.9087], ["Al", 0.4703, 0.9188, 0.6778], ["O", 0.8245, 0.4675, 0.7382], ["Al", 0.3802, 0.1741, 0.8432], ["Al", 0.8462, 0.7604, 0.8701], ["La", 0.4467, 0.6241, 0.9253], ["O", 0.4148, 0.0494, 0.9199], ["O", 0.8836, 0.3962, 0.8992], ["O", 0.8691, 0.0728, 0.7355], ["Al", 0.4997, 0.9897, 0.8914], ["O", 0.4143, 0.225, 0.6807], ["O", 0.9469, 0.5145, 0.7995], ["O", 0.1187, 0.2409, 0.7031], ["Al", 0.7537, 0.6582, 0.8042], ["Al", 0.5066, 0.6611, 0.7137], ["O", 0.5824, 0.3543, 0.9102], ["O", 0.8761, 0.7479, 0.8324], ["La", 0.209, 0.0257, 0.6799], ["Al", 0.5246, 0.5554, 0.8506], ["O", 0.9207, 0.951, 0.8768], ["Al", 0.5014, 0.3873, 0.6988], ["Al", 0.4944, 0.2183, 0.9382], ["O", 0.656, 0.6561, 0.8776], ["O", 0.3117, 0.6855, 0.6452], ["Al", 0.3457, 0.87, 0.9433], ["La", 0.076, 0.9831, 0.8047], ["Al", 0.6644, 0.3838, 0.757], ["La", 0.7915, 0.0649, 0.8562], ["La", 0.3707, 0.7557, 0.8237], ["La", 0.816, 0.5333, 0.9336], ["Al", 0.1857, 0.446, 0.8706], ["Al", 0.2095, 0.4083, 0.6843], ["Al", 0.457, 0.0798, 0.7809], ["O", 0.1881, 0.8034, 0.7981], ["Al", 0.9798, 0.5082, 0.7139], ["O", 0.6394, 0.0699, 0.6904], ["Al", 0.67, 0.0061, 0.9465], ["O", 0.6572, 0.8467, 0.9617], ["O", 0.3994, 0.4853, 0.6976], ["O", 0.6882, 0.7426, 0.6982], ["O", 0.0056, 0.0066, 0.6458], ["O", 0.8398, 0.6968, 0.965], ["O", 0.1979, 0.0869, 0.8519], ["O", 0.522, 0.3855, 0.7387], ["O", 0.0195, 0.0181, 0.9643], ["O", 0.5049, 0.1443, 0.8645], ["O", 0.0286, 0.9608, 0.7171], ["Al", 0.6658, 0.6511, 0.6619], ["O", 0.5119, 0.9955, 0.9652], ["O", 0.4822, 0.3678, 0.8512], ["O", 0.7603, 0.413, 0.8487], ["O", 0.6945, 0.3412, 0.6428], ["O", 0.8212, 0.1655, 0.644], ["O", 0.3781, 0.0288, 0.7467], ["O", 0.361, 0.5522, 0.8562], ["O", 0.3388, 0.6975, 0.9631], ["O", 0.0795, 0.6536, 0.7437], ["O", 0.6796, 0.8184, 0.6441], ["O", 0.3717, 0.141, 0.8055], ["La", 0.3311, 0.8023, 0.7414], ["O", 0.1687, 0.1757, 0.9128], ["Al", 0.1759, 0.1605, 0.95], ["Al", 0.0407, 0.4317, 0.8147], ["O", 0.1471, 0.5321, 0.6954], ["O", 0.9246, 0.6627, 0.8858], ["O", 0.6473, 0.2353, 0.7797], ["O", 0.8178, 0.1526, 0.9644], ["O", 0.5133, 0.52, 0.6427], ["Al", 0.6048, 0.3324, 0.8731], ["Al", 0.8366, 0.5113, 0.6649], ["Al", 0.0311, 0.6759, 0.7798], ["O", 0.5038, 0.5085, 0.9622], ["O", 0.4791, 0.7968, 0.7021], ["O", 0.9849, 0.6496, 0.6889], ["O", 0.2104, 0.4851, 0.9079], ["O", 0.5042, 0.9418, 0.7889], ["O", 0.848, 0.3714, 0.6878], ["Al", 0.929, 0.5151, 0.8697], ["O", 0.1787, 0.3539, 0.6465], ["La", 0.865, 0.7137, 0.7241], ["O", 0.6438, 0.3096, 0.9636], ["La", 0.3697, 0.4268, 0.7765], ["La", 0.7613, 0.0716, 0.7771], ["La", 0.9986, 0.3132, 0.9288], ["O", 0.1568, 0.8284, 0.6426], ["O", 0.9024, 0.7434, 0.7766], ["O", 0.3427, 0.18, 0.9635], ["O", 0.4957, 0.0084, 0.6432]]}, "structure_after_r2scan": {"lattice_angstrom": [[9.228, 5.328, 0.0], [-9.228, 5.328, 0.0], [0.0, 0.0, 45.104]], "sites_fractional": [["Si", 0.0003, 0.5037, 0.6067], ["Si", 0.1595, 0.8283, 0.6073], ["Si", 0.9986, 0.9984, 0.6099], ["Si", 0.169, 0.3399, 0.6108], ["Si", 0.33, 0.671, 0.6096], ["Si", 0.3337, 0.1681, 0.6007], ["Si", 0.499, 0.5045, 0.6075], ["Si", 0.6682, 0.8306, 0.6082], ["Si", 0.5002, 0.0003, 0.6076], ["Si", 0.6703, 0.3325, 0.6062], ["Si", 0.8311, 0.6647, 0.606], ["Si", 0.8315, 0.1654, 0.6078], ["C", 0.1664, 0.6676, 0.5926], ["C", 0.3309, 0.9986, 0.594], ["C", 0.1659, 0.1691, 0.5954], ["C", 0.3319, 0.5032, 0.5947], ["C", 0.5007, 0.8334, 0.5949], ["C", 0.5016, 0.3353, 0.5942], ["C", 0.6662, 0.6664, 0.5925], ["C", 0.834, 0.0, 0.5945], ["C", 0.6653, 0.1652, 0.5929], ["C", 0.8326, 0.4997, 0.5923], ["C", 0.9973, 0.8339, 0.5936], ["C", 0.0002, 0.3337, 0.595], ["Si", 0.1665, 0.6663, 0.5516], ["Si", 0.3327, 0.9991, 0.5512], ["Si", 0.1657, 0.1671, 0.5518], ["Si", 0.3326, 0.5013, 0.5526], ["Si", 0.5004, 0.8329, 0.5525], ["Si", 0.5008, 0.3342, 0.5512], ["Si", 0.6665, 0.6672, 0.5515], ["Si", 0.8332, 0.9993, 0.5524], ["Si", 0.6669, 0.1661, 0.5516], ["Si", 0.8336, 0.5, 0.5513], ["Si", 0.9988, 0.8331, 0.552], ["Si", 0.0005, 0.3337, 0.5526], ["C", 0.1667, 0.5, 0.5379], ["C", 0.3333, 0.8333, 0.5379], ["C", 0.1667, 1.0, 0.5379], ["C", 0.3333, 0.3333, 0.5379], ["C", 0.5, 0.6667, 0.5379], ["C", 0.5, 0.1667, 0.5379], ["C", 0.6667, 0.5, 0.5379], ["C", 0.8333, 0.8333, 0.5379], ["C", 0.6667, 1.0, 0.5379], ["C", 0.8333, 0.3333, 0.5379], ["C", 0.0, 0.6667, 0.5379], ["C", 0.0, 0.1667, 0.5379], ["Si", 0.1667, 0.5, 0.4959], ["Si", 0.3333, 0.8333, 0.4959], ["Si", 0.1667, 1.0, 0.4959], ["Si", 0.3333, 0.3333, 0.4959], ["Si", 0.5, 0.6667, 0.4959], ["Si", 0.5, 0.1667, 0.4959], ["Si", 0.6667, 0.5, 0.4959], ["Si", 0.8333, 0.8333, 0.4959], ["Si", 0.6667, 1.0, 0.4959], ["Si", 0.8333, 0.3333, 0.4959], ["Si", 0.0, 0.6667, 0.4959], ["Si", 0.0, 0.1667, 0.4959], ["C", 0.1667, 0.6667, 0.482], ["C", 0.3333, 0.0, 0.482], ["C", 0.1667, 0.1667, 0.482], ["C", 0.3333, 0.5, 0.482], ["C", 0.5, 0.8333, 0.482], ["C", 0.5, 0.3333, 0.482], ["C", 0.6667, 0.6667, 0.482], ["C", 0.8333, 0.0, 0.482], ["C", 0.6667, 0.1667, 0.482], ["C", 0.8333, 0.5, 0.482], ["C", 0.0, 0.8333, 0.482], ["C", 0.0, 0.3333, 0.482], ["Si", 0.1667, 0.6667, 0.4401], ["Si", 0.3333, 0.0, 0.4401], ["Si", 0.1667, 0.1667, 0.4401], ["Si", 0.3333, 0.5, 0.4401], ["Si", 0.5, 0.8333, 0.4401], ["Si", 0.5, 0.3333, 0.4401], ["Si", 0.6667, 0.6667, 0.4401], ["Si", 0.8333, 0.0, 0.4401], ["Si", 0.6667, 0.1667, 0.4401], ["Si", 0.8333, 0.5, 0.4401], ["Si", 0.0, 0.8333, 0.4401], ["Si", 0.0, 0.3333, 0.4401], ["C", 1.0, 0.5, 0.4263], ["C", 0.1667, 0.8333, 0.4263], ["C", 0.0, 0.0, 0.4263], ["C", 0.1667, 0.3333, 0.4263], ["C", 0.3333, 0.6667, 0.4263], ["C", 0.3333, 0.1667, 0.4263], ["C", 0.5, 0.5, 0.4263], ["C", 0.6667, 0.8333, 0.4263], ["C", 0.5, 1.0, 0.4263], ["C", 0.6667, 0.3333, 0.4263], ["C", 0.8333, 0.6667, 0.4263], ["C", 0.8333, 0.1667, 0.4263], ["Si", 1.0, 0.5, 0.3843], ["Si", 0.1667, 0.8333, 0.3843], ["Si", 0.0, 0.0, 0.3843], ["Si", 0.1667, 0.3333, 0.3843], ["Si", 0.3333, 0.6667, 0.3843], ["Si", 0.3333, 0.1667, 0.3843], ["Si", 0.5, 0.5, 0.3843], ["Si", 0.6667, 0.8333, 0.3843], ["Si", 0.5, 1.0, 0.3843], ["Si", 0.6667, 0.3333, 0.3843], ["Si", 0.8333, 0.6667, 0.3843], ["Si", 0.8333, 0.1667, 0.3843], ["C", 0.1667, 0.6667, 0.3703], ["C", 0.3333, 0.0, 0.3703], ["C", 0.1667, 0.1667, 0.3703], ["C", 0.3333, 0.5, 0.3703], ["C", 0.5, 0.8333, 0.3703], ["C", 0.5, 0.3333, 0.3703], ["C", 0.6667, 0.6667, 0.3703], ["C", 0.8333, 0.0, 0.3703], ["C", 0.6667, 0.1667, 0.3703], ["C", 0.8333, 0.5, 0.3703], ["C", 0.0, 0.8333, 0.3703], ["C", 0.0, 0.3333, 0.3703], ["H", 0.1667, 0.6667, 0.3466], ["H", 0.3333, 0.0, 0.3466], ["H", 0.1667, 0.1667, 0.3466], ["H", 0.3333, 0.5, 0.3466], ["H", 0.5, 0.8333, 0.3466], ["H", 0.5, 0.3333, 0.3466], ["H", 0.6667, 0.6667, 0.3466], ["H", 0.8333, 0.0, 0.3466], ["H", 0.6667, 0.1667, 0.3466], ["H", 0.8333, 0.5, 0.3466], ["H", 0.0, 0.8333, 0.3466], ["H", 0.0, 0.3333, 0.3466], ["Si", 0.9974, 0.4965, 0.9985], ["Si", 0.1679, 0.8328, 0.9987], ["Si", 0.0005, 0.9977, 0.0005], ["Si", 0.1694, 0.3311, 0.0007], ["Si", 0.332, 0.6689, 0.9995], ["Si", 0.3376, 0.1679, 0.0018], ["Si", 0.5012, 0.5019, 0.9983], ["Si", 0.665, 0.8313, 0.999], ["Si", 0.5024, 0.9973, 0.0025], ["Si", 0.6623, 0.3277, 0.0003], ["Si", 0.8341, 0.6713, 0.0002], ["Si", 0.8323, 0.1625, 0.0012], ["C", 0.1636, 0.6642, 0.0132], ["C", 0.3354, 0.9998, 0.0139], ["C", 0.1692, 0.1653, 0.0147], ["C", 0.3337, 0.5013, 0.0129], ["C", 0.5, 0.8308, 0.0148], ["C", 0.5008, 0.3351, 0.014], ["C", 0.6656, 0.6671, 0.0136], ["C", 0.8327, 0.9966, 0.0139], ["C", 0.6676, 0.1655, 0.0148], ["C", 0.8309, 0.498, 0.0126], ["C", 0.0032, 0.8336, 0.014], ["C", 0.0005, 0.3311, 0.0131], ["Si", 0.1656, 0.6659, 0.0552], ["Si", 0.3332, 0.9996, 0.0559], ["Si", 0.1672, 0.1663, 0.0562], ["Si", 0.3336, 0.5007, 0.0552], ["Si", 0.5, 0.8323, 0.0561], ["Si", 0.5003, 0.3343, 0.0558], ["Si", 0.666, 0.6669, 0.0554], ["Si", 0.8329, 0.9987, 0.0557], ["Si", 0.6669, 0.1666, 0.0563], ["Si", 0.8328, 0.4997, 0.0551], ["Si", 0.0009, 0.8333, 0.0556], ["Si", 0.0002, 0.3332, 0.0555], ["C", 0.1667, 0.5, 0.0697], ["C", 0.3333, 0.8333, 0.0697], ["C", 0.1667, 1.0, 0.0697], ["C", 0.3333, 0.3333, 0.0697], ["C", 0.5, 0.6667, 0.0697], ["C", 0.5, 0.1667, 0.0697], ["C", 0.6667, 0.5, 0.0697], ["C", 0.8333, 0.8333, 0.0697], ["C", 0.6667, 1.0, 0.0697], ["C", 0.8333, 0.3333, 0.0697], ["C", 0.0, 0.6667, 0.0697], ["C", 0.0, 0.1667, 0.0697], ["Si", 0.1667, 0.5, 0.1116], ["Si", 0.3333, 0.8333, 0.1116], ["Si", 0.1667, 1.0, 0.1116], ["Si", 0.3333, 0.3333, 0.1116], ["Si", 0.5, 0.6667, 0.1116], ["Si", 0.5, 0.1667, 0.1116], ["Si", 0.6667, 0.5, 0.1116], ["Si", 0.8333, 0.8333, 0.1116], ["Si", 0.6667, 1.0, 0.1116], ["Si", 0.8333, 0.3333, 0.1116], ["Si", 0.0, 0.6667, 0.1116], ["Si", 0.0, 0.1667, 0.1116], ["C", 0.1667, 0.6667, 0.1256], ["C", 0.3333, 0.0, 0.1256], ["C", 0.1667, 0.1667, 0.1256], ["C", 0.3333, 0.5, 0.1256], ["C", 0.5, 0.8333, 0.1256], ["C", 0.5, 0.3333, 0.1256], ["C", 0.6667, 0.6667, 0.1256], ["C", 0.8333, 0.0, 0.1256], ["C", 0.6667, 0.1667, 0.1256], ["C", 0.8333, 0.5, 0.1256], ["C", 0.0, 0.8333, 0.1256], ["C", 0.0, 0.3333, 0.1256], ["Si", 0.1667, 0.6667, 0.1675], ["Si", 0.3333, 0.0, 0.1675], ["Si", 0.1667, 0.1667, 0.1675], ["Si", 0.3333, 0.5, 0.1675], ["Si", 0.5, 0.8333, 0.1675], ["Si", 0.5, 0.3333, 0.1675], ["Si", 0.6667, 0.6667, 0.1675], ["Si", 0.8333, 0.0, 0.1675], ["Si", 0.6667, 0.1667, 0.1675], ["Si", 0.8333, 0.5, 0.1675], ["Si", 0.0, 0.8333, 0.1675], ["Si", 0.0, 0.3333, 0.1675], ["C", 1.0, 0.5, 0.1813], ["C", 0.1667, 0.8333, 0.1813], ["C", 0.0, 0.0, 0.1813], ["C", 0.1667, 0.3333, 0.1813], ["C", 0.3333, 0.6667, 0.1813], ["C", 0.3333, 0.1667, 0.1813], ["C", 0.5, 0.5, 0.1813], ["C", 0.6667, 0.8333, 0.1813], ["C", 0.5, 1.0, 0.1813], ["C", 0.6667, 0.3333, 0.1813], ["C", 0.8333, 0.6667, 0.1813], ["C", 0.8333, 0.1667, 0.1813], ["Si", 1.0, 0.5, 0.2233], ["Si", 0.1667, 0.8333, 0.2233], ["Si", 0.0, 0.0, 0.2233], ["Si", 0.1667, 0.3333, 0.2233], ["Si", 0.3333, 0.6667, 0.2233], ["Si", 0.3333, 0.1667, 0.2233], ["Si", 0.5, 0.5, 0.2233], ["Si", 0.6667, 0.8333, 0.2233], ["Si", 0.5, 1.0, 0.2233], ["Si", 0.6667, 0.3333, 0.2233], ["Si", 0.8333, 0.6667, 0.2233], ["Si", 0.8333, 0.1667, 0.2233], ["C", 0.1667, 0.6667, 0.2373], ["C", 0.3333, 0.0, 0.2373], ["C", 0.1667, 0.1667, 0.2373], ["C", 0.3333, 0.5, 0.2373], ["C", 0.5, 0.8333, 0.2373], ["C", 0.5, 0.3333, 0.2373], ["C", 0.6667, 0.6667, 0.2373], ["C", 0.8333, 0.0, 0.2373], ["C", 0.6667, 0.1667, 0.2373], ["C", 0.8333, 0.5, 0.2373], ["C", 0.0, 0.8333, 0.2373], ["C", 0.0, 0.3333, 0.2373], ["H", 0.1667, 0.6667, 0.261], ["H", 0.3333, 0.0, 0.261], ["H", 0.1667, 0.1667, 0.261], ["H", 0.3333, 0.5, 0.261], ["H", 0.5, 0.8333, 0.261], ["H", 0.5, 0.3333, 0.261], ["H", 0.6667, 0.6667, 0.261], ["H", 0.8333, 0.0, 0.261], ["H", 0.6667, 0.1667, 0.261], ["H", 0.8333, 0.5, 0.261], ["H", 0.0, 0.8333, 0.261], ["H", 0.0, 0.3333, 0.261], ["O", 0.8523, 0.2437, 0.8166], ["O", 0.5247, 0.9003, 0.8569], ["Al", 0.0538, 0.1096, 0.7342], ["Al", 0.1544, 0.6726, 0.6669], ["O", 0.8497, 0.9754, 0.8111], ["Al", 0.0866, 0.0928, 0.8791], ["O", 0.1722, 0.3112, 0.9644], ["La", 0.8321, 0.0041, 0.683], ["O", 0.1955, 0.4629, 0.7988], ["O", 0.0719, 0.4961, 0.8511], ["O", 0.4536, 0.6238, 0.7511], ["Al", 0.7024, 0.2021, 0.6668], ["O", 0.6764, 0.4528, 0.7922], ["O", 0.8159, 0.6459, 0.6425], ["O", 0.5696, 0.6087, 0.8136], ["O", 0.983, 0.4789, 0.9622], ["O", 0.2807, 0.8411, 0.6894], ["O", 0.6786, 0.5028, 0.6857], ["O", 0.055, 0.2363, 0.8663], ["Al", 0.7564, 0.3509, 0.8097], ["O", 0.1411, 0.1596, 0.7685], ["O", 0.3945, 0.8064, 0.911], ["O", 0.191, 0.844, 0.9629], ["O", 0.9985, 0.5266, 0.6424], ["O", 0.6763, 0.0389, 0.9086], ["Al", 0.462, 0.8985, 0.6762], ["O", 0.8177, 0.4476, 0.7381], ["Al", 0.3728, 0.1561, 0.8437], ["Al", 0.8376, 0.7418, 0.8696], ["La", 0.4441, 0.6176, 0.9252], ["O", 0.4124, 0.0409, 0.9204], ["O", 0.8778, 0.3825, 0.8995], ["O", 0.8681, 0.0595, 0.7355], ["Al", 0.4941, 0.9782, 0.8915], ["O", 0.4159, 0.2135, 0.6795], ["O", 0.9363, 0.4903, 0.7994], ["O", 0.1188, 0.2264, 0.7035], ["Al", 0.7451, 0.6367, 0.804], ["Al", 0.4996, 0.6462, 0.7136], ["O", 0.5774, 0.3432, 0.9104], ["O", 0.8679, 0.7279, 0.832], ["La", 0.2061, 0.0152, 0.68], ["Al", 0.5157, 0.5368, 0.85], ["O", 0.9126, 0.9323, 0.8769], ["Al", 0.4984, 0.3743, 0.6983], ["Al", 0.4914, 0.2096, 0.9386], ["O", 0.6466, 0.6406, 0.877], ["O", 0.3154, 0.6884, 0.6454], ["Al", 0.3427, 0.863, 0.9437], ["La", 0.0704, 0.9604, 0.8046], ["Al", 0.657, 0.3638, 0.7566], ["La", 0.7825, 0.0426, 0.8559], ["La", 0.3578, 0.7378, 0.8241], ["La", 0.8131, 0.524, 0.9336], ["Al", 0.1788, 0.4273, 0.87], ["Al", 0.2057, 0.3938, 0.6844], ["Al", 0.4479, 0.0601, 0.7807], ["O", 0.1739, 0.7797, 0.7984], ["Al", 0.9706, 0.4879, 0.7134], ["O", 0.6316, 0.0503, 0.6903], ["Al", 0.6677, 0.0003, 0.9468], ["O", 0.6562, 0.8428, 0.9621], ["O", 0.3948, 0.4703, 0.6974], ["O", 0.6826, 0.7317, 0.6985], ["O", 0.0055, 0.0023, 0.6459], ["O", 0.8376, 0.6876, 0.9649], ["O", 0.19, 0.0673, 0.8522], ["O", 0.5177, 0.3701, 0.738], ["O", 0.0162, 0.0121, 0.9648], ["O", 0.4977, 0.1276, 0.8652], ["O", 0.024, 0.9443, 0.7167], ["Al", 0.6633, 0.6435, 0.662], ["O", 0.5106, 0.9908, 0.9654], ["O", 0.4729, 0.3491, 0.8517], ["O", 0.7512, 0.3933, 0.8488], ["O", 0.6908, 0.3341, 0.6424], ["O", 0.814, 0.1559, 0.6439], ["O", 0.3643, 0.0107, 0.747], ["O", 0.3518, 0.5336, 0.8548], ["O", 0.3378, 0.6929, 0.9634], ["O", 0.0718, 0.6319, 0.7436], ["O", 0.6777, 0.8127, 0.6444], ["O", 0.3634, 0.1172, 0.8062], ["La", 0.3216, 0.7859, 0.7407], ["O", 0.1578, 0.16, 0.913], ["Al", 0.1723, 0.1517, 0.9501], ["Al", 0.0289, 0.4071, 0.8148], ["O", 0.1402, 0.515, 0.6951], ["O", 0.9171, 0.6458, 0.8854], ["O", 0.6371, 0.2137, 0.7795], ["O", 0.8152, 0.1473, 0.9646], ["O", 0.5104, 0.5147, 0.6428], ["Al", 0.5975, 0.3163, 0.8734], ["Al", 0.8307, 0.4971, 0.6645], ["Al", 0.0194, 0.6506, 0.7795], ["O", 0.5015, 0.5058, 0.9624], ["O", 0.467, 0.7771, 0.7014], ["O", 0.9792, 0.6331, 0.689], ["O", 0.2099, 0.471, 0.9071], ["O", 0.4915, 0.9192, 0.7881], ["O", 0.8363, 0.3532, 0.6871], ["Al", 0.9205, 0.4972, 0.8694], ["O", 0.1764, 0.3466, 0.6464], ["La", 0.8588, 0.6967, 0.7238], ["O", 0.6405, 0.3045, 0.9639], ["La", 0.3595, 0.408, 0.7759], ["La", 0.7514, 0.0497, 0.7767], ["La", 0.997, 0.3052, 0.929], ["O", 0.1517, 0.82, 0.6428], ["O", 0.8922, 0.7207, 0.7762], ["O", 0.3402, 0.1747, 0.9637], ["O", 0.4993, 0.0098, 0.6435]]}, "definitions": "The barrier for holes is the channel's valence edge less the insulator's, and that for electrons is the insulator's conduction edge less the channel's. By our own rule, the glass's valence edge passes over one filled level for every 20 anions, which in oxides usually puts it 0.2 to 0.7 eV under the highest, and with nitrogen can put it further. Its conduction edge passes over up to as many empty levels that are spread over fewer than ten atoms.", "run_times": ["r²SCAN and HSE06 on the channel's crystal (8 atoms): 8 s on 16 vCPUs (Intel Xeon).", "melt, quench and vibrations of the glass with PET-MAD, 6 runs (110 atoms): 1,191 to 2,491 s each on 4 vCPUs (AMD EPYC, Intel Xeon).", "r²SCAN relaxation of the glass in the DFT code, 6 runs (110 atoms): 117 to 290 s each on 16 vCPUs (AMD EPYC).", "levels of the glass in the DFT code, once with HSE06 and twice with dielectric-dependent PBE0, 6 runs (110 atoms): 220 to 383 s each on 16 vCPUs (AMD EPYC, Intel Xeon).", "melt and quench of the insulator on the channel with PET-MAD, 10 runs (280 atoms): 1,206 to 1,524 s each on 16 vCPUs (AMD EPYC, Intel Xeon).", "r²SCAN relaxation of the stack in the DFT code, 10 runs (376 atoms): 154 to 512 s each on 16 vCPUs (AMD EPYC, Intel Xeon)."]}